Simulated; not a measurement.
{"material": "amorphous Zr₈₅Hf₁₅ oxide", "family": "optical oxide films and glasses", "design": {"base": "Zr", "second": "Hf", "second_percent": 15, "third": null, "third_percent": 0, "fourth": null, "fourth_percent": 0}, "nominal_atomic_percent": {"Hf": 5.0, "O": 66.67, "Zr": 28.33}, "method": "The learned potential PET-MAD-S 1.6 cooled 6 melts of about 99 atoms (starting temperature 3600 to 4000 K) at 78 to 240 K/ps, with its pressure corrected to DFT's, to 45% of their starting temperature, and then to 300 K in a few ps. r²SCAN+rVV10 then relaxed each glass's atoms and volume at 0 K. Springs kept the hot anions from pairing. So fast a quench leaves more disorder than a real glass has, and the composition may really crystallise or unmix. VASP then calculated the cells in r²SCAN+rVV10 at one k-point, without spin. A cell counts as relaxed if no force is over 0.15 eV/Å. A learned potential proposes how the ions follow a strain or a field, and directions in which it slides are pinned. That can leave one cell's modulus a fifth too high. The moduli are Voigt's averages, an upper bound. Neighbours are counted within 1.32 times the cation's usual distance to its three nearest anions, and their means are over the cations. The mean bond length averages each kind of bond's median. The formation energy is from the elements' crystals and molecules, whose runs had their own cutoff and k-meshes, with no correction. The electrons' responses are plain r²SCAN's. The spectrum is of independent electrons on a finer mesh, with the empty bands raised by HSE06's shift. Tauc's line is fitted where α is 30,000 to 200,000 per cm, and no gap is given where it ends well below the cells' lowest transitions. The index is at 633 nm, from ε∞ in a finite field, with that spectrum's dispersion.", "check_against_measurements": {"summary": "Against measurements on dense films and bulk glasses of oxides and oxynitrides, this method's mean error, and its root-mean-square error in a change, were: density 1% low and 5% (45 cases); Young's modulus 18% low and 21% (29 cases); index 1% high and 3% (34 cases); dielectric constant κ 3% low and 37% (76 cases); Tauc gap 13% low and 23% (31 cases, and 1 with no value). Over amorphous materials of all sorts, they were 1% high and 2% for 50 bond lengths, and 1% high and 13% for 53 coordination numbers. No formation energy or thermal conductivity was compared.", "properties": {"density": {"bar": "met", "least_change_taken_as_resolved": "12%"}, "Young's modulus": {"bar": "missed, with an error in a change of 21% (23% among films), against a bar of 11% and 64% for predicting no change", "least_change_taken_as_resolved": "26%"}, "refractive index": {"bar": "missed, with an error in a change of 4.1% among films, against a bar of 3.5% and 19% for predicting no change", "least_change_taken_as_resolved": "7%"}, "dielectric constant κ": {"bar": "missed, with an error in a change of 37% (45% among films), against a bar of 15% and 90% for predicting no change", "least_change_taken_as_resolved": "57%"}, "Tauc gap": {"bar": "missed, with an error in a change of 23%, against a bar of 9% and 39% for predicting no change", "least_change_taken_as_resolved": "26%"}, "mean bond length": {"bar": "missed, with an error in a change of 2.7% among films, against a bar of 2% and 22% for predicting no change", "least_change_taken_as_resolved": "4%"}, "mean coordination number": {"bar": "missed, with an error in a change of 13% (15% among films), against a bar of 10% and 69% for predicting no change", "least_change_taken_as_resolved": "17%"}}}, "known_limit": "In the comparison with measurements, five of nine films with much La or Zr had a calculated κ of 1.6 to 1.8 times the measured one, though two of LaLuO₃ had a third too little. So a rise in κ that comes from adding either may not be real.", "density_g_per_cm3": {"mean": 6.076, "standard_error": 0.063, "cells": 6}, "youngs_modulus_gpa": {"mean": 148.235, "standard_error": 4.372, "cells": 6}, "refractive_index": {"mean": 2.18, "standard_error": 0.016, "cells": 4}, "static_dielectric_constant": {"mean": 22.018, "standard_error": 0.86, "cells": 4}, "tauc_gap_ev": {"mean": 5.104, "standard_error": 0.062, "cells": 4}, "mean_coordination": {"mean": 6.535, "standard_error": 0.059, "cells": 6}, "mean_bond_length_angstrom": {"mean": 2.126, "standard_error": 0.002, "cells": 6}, "formation_energy_ev_per_atom": {"mean": -3.678, "standard_error": 0.006, "cells": 6}, "reuss_lower_bound_on_youngs_modulus_gpa": 139.054, "neighbours": {"Hf": {"O": {"number": 6.4, "median_distance_angstrom": 2.092}}, "O": {"Hf": {"number": 0.485, "median_distance_angstrom": 2.092}, "Zr": {"number": 2.783, "median_distance_angstrom": 2.132}}, "Zr": {"O": {"number": 6.56, "median_distance_angstrom": 2.132}}}, "spectrum": {"note": "Near and below the gap it includes the defect states that so fast a quench leaves.", "photon_energy_ev": [4.1, 4.6, 5.1, 5.6, 6.1, 6.6, 7.1, 7.6, 8.1], "epsilon_2": [0.0, 0.002, 0.063, 0.434, 1.6, 3.434, 5.077, 5.851, 6.046]}, "notes_on_the_results": {"remarks": ["1 of the 6 melts showed Bragg peaks at first, and ended amorphous only when cooled again, faster.", "HSE06's highest filled and lowest empty levels at Γ, which may be a defect's, lie 4.87, 4.67, 4.83, 5.20 eV apart in the cells. It puts the six levels on each side of the gap 1.13 eV further apart, on average, than r²SCAN does.", "Tauc's line is fitted to the cells' mean r²SCAN spectrum of independent electrons, raised by that much, where α is 30,000 to 200,000 cm⁻¹. α first reaches 10,000 cm⁻¹ at 5.25 eV and 100,000 cm⁻¹ at 5.90 eV.", "The cells' own indices are 2.225, 2.180, 2.156, 2.157, and those cells' mean density is 6.094 g/cm³."]}, "run_times": ["melt and quench on the learned potential PET-MAD-S 1.6 (with VASP's single points, to correct its pressure), 6 runs (99 atoms): 5,171 to 7,827 s each on 4 vCPUs (AMD EPYC).", "r²SCAN+rVV10 relaxation in VASP, 6 runs (99 atoms): 282 to 1,756 s each on 16 vCPUs (AMD EPYC).", "r²SCAN response to a field in VASP, 4 runs (99 atoms): 1,074 to 2,651 s each on 16 vCPUs (AMD EPYC, Intel Xeon).", "r²SCAN+rVV10 force constants in VASP, 4 runs (99 atoms): 625 to 764 s each on 16 vCPUs (AMD EPYC).", "r²SCAN+rVV10 elastic constants in VASP, 6 runs (99 atoms): 776 to 1,337 s each on 16 vCPUs (AMD EPYC, Intel Xeon).", "HSE06 levels in VASP, 4 runs (99 atoms): 292 to 373 s each on 16 vCPUs (AMD EPYC).", "r²SCAN optical spectrum in VASP, 4 runs (99 atoms): 613 to 1,039 s each on 16 vCPUs (AMD EPYC)."]}